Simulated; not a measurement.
{"material": "amorphous SiO₂/largely crystalline HfO₂ with an oxide layer of 50% Mg and 50% Sr, at 10.9×10¹⁴ cations/cm²", "family": "thinner and thicker dipole layers between amorphous silica and largely crystalline hafnia", "design": {"dopant": "Mg", "codopant": "Sr", "share": 50, "cations": 12}, "added_cations_1e14_per_cm2": {"Mg": 5.44, "Sr": 5.44}, "method": "Learned potentials made this structure. NEP89 quenched the two films, and PET-MAD relaxed them, and then, with every mass set to 25 u, melted the middle of the stack at 5000 K, held it at 3200 K for 4.5 ps, cooled it to 1400 K in 9 ps and then to 100 K, and relaxed it. r²SCAN at 500 eV (PAW, Γ point, dipole correction) then relaxed it for up to 12 steps, towards 0.12 eV/Å. Atoms tagged 0 stayed where the potentials put them, and those tagged 2 moved as one body. The undoped stacks' and crystalline oxides' values were calculated beforehand in the DFT code, with the same PAW files. A threshold shift is the vacuum step of a blank, which is the same stack with a layer of HfO₂, less this stack's. The blank's layer has as many cations as this one. What HSE06 adds to the blank is taken from a blank with eight. No cell was tested for whether bonds still join the silica to the hafnia.", "check_against_measurements": "At this dose the method failed its check. With La, Al and Y, mean shifts from the blank were 0.37 V off, where predicting no shift gives 0.29, though the three came out in the measured order. From the stack with no layer, which wasn't the check's zero, they were 0.20 V off. The measured values were interpolated or scaled from other doses, and the other elements and quantities are unchecked at this one. Measured with Mg alone, in other stacks: −0.2 V (Ritzenthaler et al., ICICDT 2015) and −0.5 V (Sato et al., VLSI Symposium 2008), both at unknown doses. Measured with Sr alone, in other stacks: the most negative of five caps of unknown dose (Kirsch et al., Applied Physics Letters, 2008), whose shifts were 0.25 to 0.6 V in size (Sivasubramani et al., VLSI Symposium 2007).", "limits": "There is no silicon channel, gate metal or fixed charge, and the layer was put at the interface by hand. The potentials have no explicit long-range electrostatics. PET-MAD's energies favour large dipoles more than r²SCAN's do, so it probably exaggerates differences between layers. The slab's free faces can set its gap. The melt's height is fixed by an assumed volume for each oxide, which the added thickness mostly repeats.", "note": "This is one small glass. Its step scatters from glass to glass by 0.6 to 1.2 V, depending on the layer, so only the mean of many is a prediction. A state's shares are as the DFT code divides it among the atoms, and another division would give other shares.", "zero_of_the_shifts": "The blank only adds HfO₂ to HfO₂, which should shift nothing, yet its vacuum step lies 0.41 ± 0.05 V from that of the stack with no layer, for an unknown cause. So the zero of these shifts is unsure by about that much, and those from the blank were mostly more negative than the measured ones.", "threshold_shift_of_all_cells_V": {"mean": -1.234, "standard_error": 0.091, "cells": 128, "mean_from_the_stack_with_no_layer": -0.824}, "r2SCAN": {"vacuum_step_hafnia_less_silica_eV": 0.839, "slab_gap_eV": 3.368, "highest_filled_state_shares": {"O": 0.95, "Si": 0.0, "Hf": 0.05, "Sr": 0.0, "Mg": 0.0}, "lowest_empty_state_shares": {"O": 0.7, "Si": 0.24, "Hf": 0.0, "Sr": 0.03, "Mg": 0.03}, "threshold_shift_V": -2.968, "largest_force_left_eV_per_angstrom": 0.068, "dopants": {"Mg": {"effective_coordination_number": 3.79, "oxygen_bond_angstrom": 2.003, "share_of_its_oxygens_on_Si": 0.5, "share_of_its_oxygens_on_Hf": 0.55}, "Sr": {"effective_coordination_number": 5.45, "oxygen_bond_angstrom": 2.528, "share_of_its_oxygens_on_Si": 0.58, "share_of_its_oxygens_on_Hf": 0.52}}, "Si_O_Si_bridges": 39, "oxygens_on_one_Si": 18, "O_O_bonds": 0}, "structure_from_the_learned_potentials": {"cell_angstrom": [10.5, 10.5, 30.0], "elements": "O Si O O O O O O O O O O O Si Si Si O O Si Si O O O O Si Si O Si Si O Si O Si O O O O Si O Si Si O O O Si O O O O O Si O O O O O O O Si O Si O Si O O Si Si Si Si O O O O Hf O O O Hf O O O Hf O O Hf O O Hf Hf O O Hf O O O O Hf O O O O Hf Hf O Hf O Hf Hf O Hf O O O Hf O O Hf O O Hf O O O Hf Hf O Hf O O O O Hf Hf O O Hf O O O O O Hf O O Sr Mg O O O O Sr Sr Mg O Sr O O O O Sr Mg O O Mg Mg Sr O Mg", "tags": "100110001110111100110010000011100110110001111101011010011110000111001100121121222111221122211111122121222221211212221121221121112212211221112221111111111111111111111111", "positions_angstrom": [[2.837, 4.269, 14.404], [8.002, 7.991, 6.247], [7.133, 3.147, 7.618], [7.742, 6.645, 9.67], [0.305, 8.182, 12.731], [8.863, 3.274, 5.71], [6.727, 7.056, 5.86], [1.797, 2.548, 8.697], [5.635, 7.301, 12.835], [3.15, 8.02, 12.701], [6.312, 3.067, 12.668], [3.029, 1.208, 6.783], [8.356, 8.961, 12.709], [4.672, 8.529, 12.499], [1.518, 4.245, 11.262], [3.684, 4.569, 15.736], [7.755, 9.486, 5.585], [6.931, 1.698, 5.361], [4.375, 10.381, 14.956], [9.379, 4.765, 12.645], [6.109, 5.636, 7.993], [7.339, 0.576, 7.721], [0.442, 4.074, 10.047], [2.779, 5.827, 8.599], [5.842, 5.8, 6.406], [6.678, 1.872, 8.488], [9.803, 2.257, 8.166], [6.895, 0.259, 6.163], [3.704, 9.487, 9.864], [0.568, 4.581, 12.521], [9.649, 5.53, 17.091], [10.271, 7.116, 8.378], [10.006, 3.238, 6.847], [1.504, 0.359, 12.544], [4.456, 1.49, 14.967], [5.298, 10.439, 6.165], [6.309, 4.589, 10.546], [7.081, 3.303, 11.272], [10.113, 4.796, 7.293], [2.876, 5.554, 6.999], [8.895, 7.682, 9.036], [7.043, 2.144, 10.064], [8.628, 3.756, 11.557], [4.997, 9.779, 13.513], [9.348, 7.918, 12.045], [2.708, 0.2, 10.337], [8.03, 8.326, 7.832], [5.373, 9.794, 16.096], [1.516, 6.285, 6.414], [9.453, 8.342, 10.412], [1.796, 1.245, 11.268], [4.183, 9.732, 8.33], [4.833, 9.235, 10.976], [0.881, 2.665, 6.198], [4.234, 6.1, 6.275], [9.008, 6.31, 12.249], [5.362, 4.618, 15.483], [2.738, 8.098, 9.984], [3.264, 6.516, 9.945], [3.01, 3.944, 6.805], [10.464, 6.344, 6.954], [6.355, 4.455, 5.591], [4.367, 0.51, 7.368], [2.637, 5.464, 11.078], [0.333, 1.445, 10.51], [6.322, 5.888, 9.566], [2.219, 2.569, 7.117], [7.271, 3.165, 6.005], [0.336, 2.59, 9.372], [4.881, 6.564, 10.072], [9.401, 7.14, 5.948], [5.075, 1.674, 8.271], [7.383, 7.261, 21.02], [9.156, 10.118, 24.211], [9.946, 5.348, 18.702], [0.557, 7.294, 20.926], [5.656, 8.654, 22.818], [0.393, 3.332, 19.497], [2.156, 0.877, 22.631], [2.157, 3.402, 22.819], [7.407, 0.911, 24.587], [6.26, 5.758, 17.132], [2.05, 2.004, 18.936], [2.599, 9.721, 18.744], [7.406, 7.536, 23.107], [3.905, 6.162, 24.579], [0.345, 4.771, 20.916], [8.981, 1.256, 16.778], [2.157, 10.119, 24.212], [3.908, 8.97, 24.639], [9.154, 0.872, 22.628], [5.86, 5.845, 20.445], [8.79, 9.911, 15.61], [7.269, 1.89, 16.162], [5.794, 4.364, 18.615], [7.183, 1.857, 20.793], [4.15, 8.569, 19.416], [3.907, 0.912, 24.582], [2.157, 8.652, 22.82], [2.078, 4.465, 19.076], [5.657, 6.128, 22.626], [2.164, 0.665, 20.496], [3.906, 2.287, 23.112], [9.156, 3.397, 22.823], [5.657, 4.871, 24.208], [7.403, 3.722, 24.638], [3.905, 7.538, 23.109], [0.809, 8.59, 19.098], [7.405, 8.97, 24.634], [3.908, 3.333, 19.045], [4.061, 4.784, 20.534], [0.408, 3.719, 24.638], [9.275, 2.456, 18.52], [5.657, 10.12, 24.211], [9.158, 8.649, 22.82], [0.404, 6.16, 24.588], [9.188, 6.248, 20.474], [7.665, 4.852, 20.31], [9.16, 6.121, 22.627], [2.171, 5.871, 20.582], [2.151, 6.126, 22.629], [3.907, 3.721, 24.637], [9.98, 7.068, 16.618], [8.76, 8.681, 17.258], [0.406, 7.532, 23.113], [5.208, 1.764, 18.676], [5.433, 0.819, 20.49], [8.101, 5.012, 16.955], [0.407, 8.968, 24.639], [7.406, 6.163, 24.579], [3.902, 7.302, 20.974], [2.156, 4.87, 24.211], [7.405, 2.284, 23.113], [0.507, 2.041, 20.992], [7.168, 7.486, 16.688], [0.407, 2.284, 23.112], [5.656, 3.404, 22.817], [0.634, 9.914, 20.521], [3.862, 2.124, 20.895], [2.233, 7.093, 18.852], [5.659, 0.878, 22.63], [9.157, 4.869, 24.211], [0.404, 0.909, 24.583], [5.43, 6.907, 18.75], [2.095, 0.939, 16.734], [1.954, 5.578, 17.52], [3.851, 10.01, 20.908], [2.326, 2.806, 11.47], [3.386, 3.598, 17.012], [7.996, 10.435, 18.052], [6.925, 8.549, 14.528], [9.807, 0.233, 13.589], [1.751, 8.989, 11.843], [0.096, 9.732, 17.589], [4.713, 5.062, 12.771], [5.756, 9.74, 19.254], [9.277, 7.985, 19.172], [0.017, 1.815, 15.536], [9.199, 4.271, 14.129], [1.884, 7.657, 14.82], [0.451, 3.671, 14.854], [0.441, 4.72, 16.488], [2.878, 9.785, 15.185], [7.441, 3.193, 19.265], [6.06, 2.611, 14.773], [8.826, 10.475, 20.405], [3.339, 6.102, 16.241], [6.128, 0.406, 17.474]]}, "structure_after_r2SCAN": {"cell_angstrom": [10.5, 10.5, 30.0], "elements": "O Si O O O O O O O O O O O Si Si Si O O Si Si O O O O Si Si O Si Si O Si O Si O O O O Si O Si Si O O O Si O O O O O Si O O O O O O O Si O Si O Si O O Si Si Si Si O O O O Hf O O O Hf O O O Hf O O Hf O O Hf Hf O O Hf O O O O Hf O O O O Hf Hf O Hf O Hf Hf O Hf O O O Hf O O Hf O O Hf O O O Hf Hf O Hf O O O O Hf Hf O O Hf O O O O O Hf O O Sr Mg O O O O Sr Sr Mg O Sr O O O O Sr Mg O O Mg Mg Sr O Mg", "tags": "100110001110111100110010000011100110110001111101011010011110000111001100121121222111221122211111122121222221211212221121221121112212211221112221111111111111111111111111", "positions_angstrom": [[3.084, 4.261, 14.178], [8.002, 7.991, 6.247], [7.133, 3.147, 7.618], [7.731, 6.667, 9.668], [0.3, 8.295, 12.687], [8.863, 3.274, 5.71], [6.727, 7.056, 5.86], [1.797, 2.548, 8.697], [5.756, 7.394, 12.726], [3.244, 8.08, 12.689], [6.353, 3.112, 12.628], [3.029, 1.208, 6.783], [8.346, 9.06, 12.566], [4.75, 8.602, 12.462], [1.53, 4.27, 11.266], [3.769, 4.762, 15.539], [7.755, 9.486, 5.585], [6.931, 1.698, 5.361], [4.55, 10.474, 14.892], [9.346, 4.852, 12.558], [6.109, 5.636, 7.993], [7.339, 0.576, 7.721], [0.461, 4.103, 10.033], [2.779, 5.827, 8.599], [5.842, 5.8, 6.406], [6.678, 1.872, 8.488], [9.803, 2.257, 8.166], [6.895, 0.259, 6.163], [3.7, 9.506, 9.859], [0.541, 4.548, 12.521], [9.77, 5.527, 16.872], [10.271, 7.116, 8.378], [10.006, 3.238, 6.847], [1.564, 0.415, 12.55], [4.602, 1.588, 14.898], [5.298, 10.439, 6.165], [6.297, 4.597, 10.493], [7.089, 3.338, 11.229], [10.113, 4.796, 7.293], [2.876, 5.554, 6.999], [8.895, 7.682, 9.036], [7.055, 2.15, 10.051], [8.634, 3.83, 11.456], [5.115, 9.868, 13.432], [9.372, 8.016, 11.974], [2.712, 0.235, 10.304], [8.03, 8.326, 7.832], [5.589, 9.885, 15.988], [1.516, 6.285, 6.414], [9.475, 8.412, 10.342], [1.831, 1.277, 11.261], [4.183, 9.732, 8.33], [4.864, 9.289, 10.923], [0.881, 2.665, 6.198], [4.234, 6.1, 6.275], [9.068, 6.393, 12.127], [5.462, 4.885, 15.344], [2.738, 8.122, 9.962], [3.25, 6.543, 9.943], [3.01, 3.944, 6.805], [10.464, 6.344, 6.954], [6.355, 4.455, 5.591], [4.367, 0.51, 7.368], [2.607, 5.517, 11.076], [0.342, 1.473, 10.528], [6.311, 5.917, 9.559], [2.219, 2.569, 7.117], [7.271, 3.165, 6.005], [0.337, 2.611, 9.38], [4.87, 6.584, 10.055], [9.401, 7.14, 5.948], [5.075, 1.674, 8.271], [7.622, 7.475, 20.798], [9.378, 10.28, 24.0], [10.178, 5.524, 18.463], [0.782, 7.487, 20.714], [5.877, 8.817, 22.606], [0.591, 3.462, 19.289], [2.378, 1.04, 22.42], [2.378, 3.565, 22.608], [7.628, 1.074, 24.376], [6.451, 5.859, 16.997], [2.21, 2.133, 18.678], [2.821, 9.85, 18.586], [7.627, 7.698, 22.896], [4.126, 6.325, 24.367], [0.534, 4.952, 20.684], [9.098, 1.437, 16.581], [2.378, 10.282, 24.001], [4.129, 9.132, 24.427], [9.376, 1.034, 22.417], [6.06, 6.015, 20.264], [8.929, 10.038, 15.406], [7.353, 2.004, 16.047], [5.975, 4.473, 18.47], [7.392, 2.002, 20.548], [4.398, 8.758, 19.247], [4.128, 1.074, 24.371], [2.378, 8.815, 22.609], [2.284, 4.581, 18.912], [5.878, 6.291, 22.415], [2.329, 0.82, 20.266], [4.128, 2.45, 22.9], [9.378, 3.56, 22.611], [5.878, 5.034, 23.996], [7.625, 3.884, 24.426], [4.126, 7.701, 22.898], [1.078, 8.706, 18.878], [7.627, 9.132, 24.423], [4.111, 3.491, 18.884], [4.268, 4.96, 20.351], [0.629, 3.881, 24.426], [9.482, 2.651, 18.248], [5.879, 10.283, 24.0], [9.379, 8.811, 22.608], [0.625, 6.322, 24.376], [9.42, 6.399, 20.259], [7.883, 5.044, 20.08], [9.381, 6.284, 22.415], [2.384, 6.011, 20.387], [2.372, 6.289, 22.417], [4.128, 3.884, 24.426], [10.03, 6.991, 16.212], [9.058, 8.73, 16.999], [0.627, 7.695, 22.901], [5.33, 1.865, 18.45], [5.625, 1.007, 20.293], [8.23, 4.984, 16.841], [0.628, 9.131, 24.428], [7.627, 6.325, 24.368], [4.144, 7.469, 20.765], [2.377, 5.033, 23.999], [7.626, 2.447, 22.902], [0.78, 2.24, 20.799], [7.401, 7.543, 16.546], [0.628, 2.446, 22.9], [5.878, 3.566, 22.606], [0.709, 10.183, 20.124], [4.045, 2.308, 20.679], [2.452, 7.186, 18.649], [5.88, 1.04, 22.419], [9.378, 5.032, 24.0], [0.626, 1.072, 24.372], [5.621, 7.042, 18.55], [2.398, 1.454, 16.336], [2.014, 5.658, 17.35], [4.064, 10.186, 20.707], [2.346, 2.842, 11.434], [3.552, 3.788, 16.825], [8.372, 10.527, 17.864], [7.029, 8.588, 14.446], [9.751, 0.393, 13.376], [1.823, 9.042, 11.926], [0.544, 9.308, 17.04], [4.794, 5.208, 12.708], [6.064, 9.894, 19.128], [9.513, 8.115, 18.923], [0.083, 1.919, 15.244], [9.08, 4.405, 14.04], [1.713, 8.047, 15.054], [0.385, 3.777, 14.627], [0.546, 4.646, 16.326], [3.049, 9.966, 15.149], [7.684, 3.359, 19.071], [6.126, 2.776, 14.713], [8.81, 10.258, 20.334], [3.221, 6.245, 15.944], [6.371, 0.498, 17.357]]}, "run_times": ["melt and quench of 2 cells with the learned potential PET-MAD, 64 runs (168 atoms): 3,238 to 5,884 s each on 4 vCPUs (AMD EPYC, Intel Xeon).", "r²SCAN relaxation, 128 runs (168 atoms): 125 to 979 s each on 16 vCPUs (AMD EPYC, Intel Xeon).", "HSE06 single point, 4 runs (168 atoms): 448 to 914 s each on 16 vCPUs (AMD EPYC, Intel Xeon)."]}